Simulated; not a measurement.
{"formula": "K6HF5", "space_group": "C2/m", "property": "band gap", "method": {"name": "HSE06, without phonons or spin–orbit coupling, but for the values that name the coupling", "program": "dft"}, "notes": ["HSE06's band edges were sought on its k-mesh, at points where the ground state's bands lie at or near their edges, and where its own levels pointed to a narrower gap. So a place that symmetry doesn't fix is usually taken from those bands, and is only rough.", "Coordinates of k are in the reciprocal axes of the conventional cell."], "structure": {"cell": {"a": 6.565, "b": 11.37, "c": 6.564, "beta": 109.49}, "sites": [["K", "4i", 0.2551, 0, 0.7451], ["K", "8j", 0.2456, 0.33, 0.7474], ["H", "2a", 0, 0, 0], ["F", "2d", 0, 0.5, 0.5], ["F", "4g", 0, 0.3332, 0], ["F", "4h", 0, 0.1661, 0.5]], "relaxed_in": "r²SCAN", "starting_structure": "a calculated one from the Alexandria database"}, "values": {"band_gap_eV": 5.81, "gap_type": "indirect", "valence_top_at": "near k = (0.4, 1, −0.22)", "conduction_bottom_at": "Γ", "least_direct_gap_eV": 5.99, "least_direct_gap_at": "Γ", "band_gap_with_spin_orbit_eV": 5.81}, "ground_state": {"method": "r²SCAN", "program": "dft", "energy_above_hull_meV_per_atom": 2, "band_gap_eV": 5.01, "magnetic_order": "none"}, "notes_on_the_results": {"notes": ["Spin–orbit coupling doesn't change the gap in r²SCAN on this structure, and so is taken not to change HSE06's."], "on_the_method": {"known_error": "In our tests on ten ionic halides to which it gave 4 to 6 eV, HSE06 was 1.1 to 2.6 eV narrower than the measured band gap."}}, "run_times": {"this_property": ["HSE06 single point with band energies (12 atoms, 3×3×3 k-mesh, bands at 6 k-points): 8 s on 16 vCPUs (AMD EPYC).", "r²SCAN+SOC single point with band energies (12 atoms, 36 k-points, with a search for the band edges over many further k-points): 24 s on 16 vCPUs (Intel Xeon).", "Together these used 8.5 vCPU-minutes.", "Of these, the runs added for a study of the band edges with spin–orbit coupling (methods run: r²SCAN+SOC) used 6.4 vCPU-minutes.", "A calculation may also rest on runs that weren't added for it."]}}